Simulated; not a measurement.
{"material": "amorphous Zr₀.₇Nb₀.₃O₁.₃₁N₀.₅₆ on 4H-SiC", "family": "amorphous insulators on GaN and silicon carbide", "design": {"channel": "4H-SiC", "host": "Zr", "guest": "Nb", "share": 0.3, "nitrogen": 0.3}, "what": "one periodic stack of amorphous Zr₀.₇Nb₀.₃O₁.₃₁N₀.₅₆ and 4H-SiC(0001), with two interfaces", "formula": "Nb10Zr24C120H24N22O52Si120", "method": "Quenched from the melt with the learned potential PET-MAD, and partly relaxed in r²SCAN with the channel's inner planes held. The barriers use this stack's line-up, HSE06 edges for the channel, and dielectric-dependent PBE0 edges for the vibrating glass. The channel is two mirrored halves, whose backs are capped with hydrogen and face each other across a gap.", "check_against_measurements": {"summary": "Barriers for holes were compared with 18 photoemission values from three groups, mostly of simple oxides on GaN. A change of insulator within one group's values was 0.63 eV off, against 1.03 eV for predicting no change, but among the metal oxides alone it was hardly better than predicting no change. Barriers for electrons failed the same check (1.6 eV off, no better than no change), and oxynitrides, the interface's own dipole and the other properties are unchecked.", "properties": {"barrier for holes": {"bar": "missed, with an error in a change of 0.63 eV, where 0.5 was allowed and predicting no change gives 1.03", "least_change_taken_as_resolved": "0.65 eV"}}, "failed": {"barrier for electrons": "an error in a change of 1.63 eV, against a bar of 0.50 and 1.60 for predicting no change"}}, "known_limit": "Against 12 measured cases on GaN and SiC, ten of this method's conduction edges were within about 0.8 eV, as often high as low. MgO's was about 3 eV too low, and that of an oxide of Al and Ti 1.5 eV too high. So a change in the barrier for electrons between insulators was no better than predicting none.", "caveats": ["By our own rule, a cell is partly crystallised if its cations' strongest Bragg peak is over half a perfect crystal's. Glassy ones have 0.15 to 0.4 of it, and some lie between.", "The hybrid's gaps of these glasses can miss those of real films by about 2 eV either way. Silica's is 9.9 eV against a measured 8.9 (Afanas'ev and Stesmans, 2000), and MgO's barriers on GaN are 2.3 eV for holes and 0.1 for electrons, against a measured 1.2 and 2.8 (Supardan and colleagues, 2019)."], "quench_ps": 13.8, "partly_crystallised": false, "strongest_bragg_peak_of_the_cations": 0.316, "barriers_ev": {"electrons": -0.505, "holes": 0.784}, "r2scan_gap_at_one_k_point_ev": 2.047, "largest_force_left_ev_angstrom": 0.064, "structure_from_learned_potential": {"lattice_angstrom": [[9.228, 5.328, 0.0], [-9.228, 5.328, 0.0], [0.0, 0.0, 43.739]], "sites_fractional": [["Si", 0.002, 0.5038, 0.6273], ["Si", 0.1603, 0.8328, 0.6272], ["Si", 0.9963, 0.0039, 0.6275], ["Si", 0.1659, 0.3344, 0.6272], ["Si", 0.3363, 0.6691, 0.6254], ["Si", 0.3288, 0.1648, 0.6245], ["Si", 0.4972, 0.4956, 0.6265], ["Si", 0.6627, 0.8369, 0.6272], ["Si", 0.4943, 0.9998, 0.6289], ["Si", 0.6673, 0.3359, 0.627], ["Si", 0.8287, 0.6683, 0.6256], ["Si", 0.8301, 0.1709, 0.6283], ["C", 0.1666, 0.6691, 0.6128], ["C", 0.3287, 0.9976, 0.6124], ["C", 0.1628, 0.1675, 0.6119], ["C", 0.3324, 0.4989, 0.6119], ["C", 0.4995, 0.8375, 0.6122], ["C", 0.4992, 0.3315, 0.6119], ["C", 0.6617, 0.6679, 0.6126], ["C", 0.8303, 0.0035, 0.6135], ["C", 0.6636, 0.1667, 0.6135], ["C", 0.8345, 0.5028, 0.6125], ["C", 0.9965, 0.8366, 0.6127], ["C", 0.9984, 0.3349, 0.6133], ["Si", 0.1664, 0.6671, 0.5692], ["Si", 0.3327, 0.9991, 0.5692], ["Si", 0.1656, 0.1667, 0.5688], ["Si", 0.3331, 0.4995, 0.5689], ["Si", 0.5002, 0.8345, 0.5691], ["Si", 0.5001, 0.3331, 0.5688], ["Si", 0.6653, 0.667, 0.5691], ["Si", 0.8327, 0.0008, 0.5695], ["Si", 0.666, 0.1663, 0.5697], ["Si", 0.8338, 0.5003, 0.5691], ["Si", 0.9997, 0.8344, 0.5692], ["Si", 0.9996, 0.3335, 0.5695], ["C", 0.1667, 0.5, 0.5547], ["C", 0.3333, 0.8333, 0.5547], ["C", 0.1667, 1.0, 0.5547], ["C", 0.3333, 0.3333, 0.5547], ["C", 0.5, 0.6667, 0.5547], ["C", 0.5, 0.1667, 0.5547], ["C", 0.6667, 0.5, 0.5547], ["C", 0.8333, 0.8333, 0.5547], ["C", 0.6667, 1.0, 0.5547], ["C", 0.8333, 0.3333, 0.5547], ["C", 0.0, 0.6667, 0.5547], ["C", 0.0, 0.1667, 0.5547], ["Si", 0.1667, 0.5, 0.5114], ["Si", 0.3333, 0.8333, 0.5114], ["Si", 0.1667, 1.0, 0.5114], ["Si", 0.3333, 0.3333, 0.5114], ["Si", 0.5, 0.6667, 0.5114], ["Si", 0.5, 0.1667, 0.5114], ["Si", 0.6667, 0.5, 0.5114], ["Si", 0.8333, 0.8333, 0.5114], ["Si", 0.6667, 1.0, 0.5114], ["Si", 0.8333, 0.3333, 0.5114], ["Si", 0.0, 0.6667, 0.5114], ["Si", 0.0, 0.1667, 0.5114], ["C", 0.1667, 0.6667, 0.497], ["C", 0.3333, 0.0, 0.497], ["C", 0.1667, 0.1667, 0.497], ["C", 0.3333, 0.5, 0.497], ["C", 0.5, 0.8333, 0.497], ["C", 0.5, 0.3333, 0.497], ["C", 0.6667, 0.6667, 0.497], ["C", 0.8333, 0.0, 0.497], ["C", 0.6667, 0.1667, 0.497], ["C", 0.8333, 0.5, 0.497], ["C", 0.0, 0.8333, 0.497], ["C", 0.0, 0.3333, 0.497], ["Si", 0.1667, 0.6667, 0.4538], ["Si", 0.3333, 0.0, 0.4538], ["Si", 0.1667, 0.1667, 0.4538], ["Si", 0.3333, 0.5, 0.4538], ["Si", 0.5, 0.8333, 0.4538], ["Si", 0.5, 0.3333, 0.4538], ["Si", 0.6667, 0.6667, 0.4538], ["Si", 0.8333, 0.0, 0.4538], ["Si", 0.6667, 0.1667, 0.4538], ["Si", 0.8333, 0.5, 0.4538], ["Si", 0.0, 0.8333, 0.4538], ["Si", 0.0, 0.3333, 0.4538], ["C", 1.0, 0.5, 0.4396], ["C", 0.1667, 0.8333, 0.4396], ["C", 0.0, 0.0, 0.4396], ["C", 0.1667, 0.3333, 0.4396], ["C", 0.3333, 0.6667, 0.4396], ["C", 0.3333, 0.1667, 0.4396], ["C", 0.5, 0.5, 0.4396], ["C", 0.6667, 0.8333, 0.4396], ["C", 0.5, 1.0, 0.4396], ["C", 0.6667, 0.3333, 0.4396], ["C", 0.8333, 0.6667, 0.4396], ["C", 0.8333, 0.1667, 0.4396], ["Si", 1.0, 0.5, 0.3963], ["Si", 0.1667, 0.8333, 0.3963], ["Si", 0.0, 0.0, 0.3963], ["Si", 0.1667, 0.3333, 0.3963], ["Si", 0.3333, 0.6667, 0.3963], ["Si", 0.3333, 0.1667, 0.3963], ["Si", 0.5, 0.5, 0.3963], ["Si", 0.6667, 0.8333, 0.3963], ["Si", 0.5, 1.0, 0.3963], ["Si", 0.6667, 0.3333, 0.3963], ["Si", 0.8333, 0.6667, 0.3963], ["Si", 0.8333, 0.1667, 0.3963], ["C", 0.1667, 0.6667, 0.3819], ["C", 0.3333, 0.0, 0.3819], ["C", 0.1667, 0.1667, 0.3819], ["C", 0.3333, 0.5, 0.3819], ["C", 0.5, 0.8333, 0.3819], ["C", 0.5, 0.3333, 0.3819], ["C", 0.6667, 0.6667, 0.3819], ["C", 0.8333, 0.0, 0.3819], ["C", 0.6667, 0.1667, 0.3819], ["C", 0.8333, 0.5, 0.3819], ["C", 0.0, 0.8333, 0.3819], ["C", 0.0, 0.3333, 0.3819], ["H", 0.1667, 0.6667, 0.3574], ["H", 0.3333, 0.0, 0.3574], ["H", 0.1667, 0.1667, 0.3574], ["H", 0.3333, 0.5, 0.3574], ["H", 0.5, 0.8333, 0.3574], ["H", 0.5, 0.3333, 0.3574], ["H", 0.6667, 0.6667, 0.3574], ["H", 0.8333, 0.0, 0.3574], ["H", 0.6667, 0.1667, 0.3574], ["H", 0.8333, 0.5, 0.3574], ["H", 0.0, 0.8333, 0.3574], ["H", 0.0, 0.3333, 0.3574], ["Si", 0.9998, 0.5047, 0.9995], ["Si", 0.1714, 0.8378, 0.9997], ["Si", 0.0022, 0.0073, 0.9992], ["Si", 0.1709, 0.3369, 0.9993], ["Si", 0.3314, 0.6659, 1.0], ["Si", 0.3328, 0.1683, 0.9999], ["Si", 0.5013, 0.5058, 0.0], ["Si", 0.6722, 0.8383, 0.9996], ["Si", 0.5018, 0.0036, 0.0005], ["Si", 0.6682, 0.3346, 0.0007], ["Si", 0.832, 0.6649, 0.9993], ["Si", 0.8335, 0.1695, 0.0001], ["C", 0.1672, 0.6695, 0.0143], ["C", 0.3346, 0.0035, 0.0148], ["C", 0.1681, 0.1698, 0.0144], ["C", 0.3339, 0.5023, 0.0149], ["C", 0.5012, 0.8339, 0.0131], ["C", 0.5001, 0.3361, 0.0134], ["C", 0.6692, 0.6702, 0.0143], ["C", 0.8358, 0.0037, 0.0147], ["C", 0.6678, 0.1686, 0.015], ["C", 0.8343, 0.502, 0.0149], ["C", 0.0008, 0.8362, 0.0122], ["C", 0.0027, 0.3377, 0.013], ["Si", 0.1666, 0.667, 0.0575], ["Si", 0.3334, 0.0007, 0.0577], ["Si", 0.1668, 0.1672, 0.0575], ["Si", 0.3332, 0.5003, 0.0576], ["Si", 0.5002, 0.8331, 0.0571], ["Si", 0.4997, 0.3337, 0.0572], ["Si", 0.6672, 0.6673, 0.0574], ["Si", 0.8338, 0.0005, 0.0576], ["Si", 0.6669, 0.1669, 0.0578], ["Si", 0.8337, 0.5004, 0.0577], ["Si", 0.0, 0.8339, 0.0567], ["Si", 0.0006, 0.3343, 0.057], ["C", 0.1667, 0.5, 0.0718], ["C", 0.3333, 0.8333, 0.0718], ["C", 0.1667, 1.0, 0.0718], ["C", 0.3333, 0.3333, 0.0718], ["C", 0.5, 0.6667, 0.0718], ["C", 0.5, 0.1667, 0.0718], ["C", 0.6667, 0.5, 0.0718], ["C", 0.8333, 0.8333, 0.0718], ["C", 0.6667, 1.0, 0.0718], ["C", 0.8333, 0.3333, 0.0718], ["C", 0.0, 0.6667, 0.0718], ["C", 0.0, 0.1667, 0.0718], ["Si", 0.1667, 0.5, 0.1151], ["Si", 0.3333, 0.8333, 0.1151], ["Si", 0.1667, 1.0, 0.1151], ["Si", 0.3333, 0.3333, 0.1151], ["Si", 0.5, 0.6667, 0.1151], ["Si", 0.5, 0.1667, 0.1151], ["Si", 0.6667, 0.5, 0.1151], ["Si", 0.8333, 0.8333, 0.1151], ["Si", 0.6667, 1.0, 0.1151], ["Si", 0.8333, 0.3333, 0.1151], ["Si", 0.0, 0.6667, 0.1151], ["Si", 0.0, 0.1667, 0.1151], ["C", 0.1667, 0.6667, 0.1296], ["C", 0.3333, 0.0, 0.1296], ["C", 0.1667, 0.1667, 0.1296], ["C", 0.3333, 0.5, 0.1296], ["C", 0.5, 0.8333, 0.1296], ["C", 0.5, 0.3333, 0.1296], ["C", 0.6667, 0.6667, 0.1296], ["C", 0.8333, 0.0, 0.1296], ["C", 0.6667, 0.1667, 0.1296], ["C", 0.8333, 0.5, 0.1296], ["C", 0.0, 0.8333, 0.1296], ["C", 0.0, 0.3333, 0.1296], ["Si", 0.1667, 0.6667, 0.1727], ["Si", 0.3333, 0.0, 0.1727], ["Si", 0.1667, 0.1667, 0.1727], ["Si", 0.3333, 0.5, 0.1727], ["Si", 0.5, 0.8333, 0.1727], ["Si", 0.5, 0.3333, 0.1727], ["Si", 0.6667, 0.6667, 0.1727], ["Si", 0.8333, 0.0, 0.1727], ["Si", 0.6667, 0.1667, 0.1727], ["Si", 0.8333, 0.5, 0.1727], ["Si", 0.0, 0.8333, 0.1727], ["Si", 0.0, 0.3333, 0.1727], ["C", 1.0, 0.5, 0.187], ["C", 0.1667, 0.8333, 0.187], ["C", 0.0, 0.0, 0.187], ["C", 0.1667, 0.3333, 0.187], ["C", 0.3333, 0.6667, 0.187], ["C", 0.3333, 0.1667, 0.187], ["C", 0.5, 0.5, 0.187], ["C", 0.6667, 0.8333, 0.187], ["C", 0.5, 1.0, 0.187], ["C", 0.6667, 0.3333, 0.187], ["C", 0.8333, 0.6667, 0.187], ["C", 0.8333, 0.1667, 0.187], ["Si", 1.0, 0.5, 0.2303], ["Si", 0.1667, 0.8333, 0.2303], ["Si", 0.0, 0.0, 0.2303], ["Si", 0.1667, 0.3333, 0.2303], ["Si", 0.3333, 0.6667, 0.2303], ["Si", 0.3333, 0.1667, 0.2303], ["Si", 0.5, 0.5, 0.2303], ["Si", 0.6667, 0.8333, 0.2303], ["Si", 0.5, 1.0, 0.2303], ["Si", 0.6667, 0.3333, 0.2303], ["Si", 0.8333, 0.6667, 0.2303], ["Si", 0.8333, 0.1667, 0.2303], ["C", 0.1667, 0.6667, 0.2447], ["C", 0.3333, 0.0, 0.2447], ["C", 0.1667, 0.1667, 0.2447], ["C", 0.3333, 0.5, 0.2447], ["C", 0.5, 0.8333, 0.2447], ["C", 0.5, 0.3333, 0.2447], ["C", 0.6667, 0.6667, 0.2447], ["C", 0.8333, 0.0, 0.2447], ["C", 0.6667, 0.1667, 0.2447], ["C", 0.8333, 0.5, 0.2447], ["C", 0.0, 0.8333, 0.2447], ["C", 0.0, 0.3333, 0.2447], ["H", 0.1667, 0.6667, 0.2691], ["H", 0.3333, 0.0, 0.2691], ["H", 0.1667, 0.1667, 0.2691], ["H", 0.3333, 0.5, 0.2691], ["H", 0.5, 0.8333, 0.2691], ["H", 0.5, 0.3333, 0.2691], ["H", 0.6667, 0.6667, 0.2691], ["H", 0.8333, 0.0, 0.2691], ["H", 0.6667, 0.1667, 0.2691], ["H", 0.8333, 0.5, 0.2691], ["H", 0.0, 0.8333, 0.2691], ["H", 0.0, 0.3333, 0.2691], ["N", 0.1792, 0.0124, 0.9094], ["Zr", 0.8215, 0.3605, 0.6967], ["N", 0.4932, 0.6716, 0.9083], ["Zr", 0.8044, 0.4603, 0.9307], ["O", 0.3144, 0.1575, 0.6619], ["N", 0.5313, 0.1949, 0.9066], ["O", 0.3534, 0.1908, 0.8482], ["Zr", 0.0519, 0.5211, 0.7536], ["N", 0.4798, 0.9953, 0.668], ["O", 0.8154, 0.645, 0.9618], ["N", 0.4221, 0.9797, 0.7294], ["O", 0.6037, 0.8055, 0.8457], ["N", 0.1159, 0.902, 0.723], ["O", 0.4966, 0.0103, 0.9637], ["Zr", 0.6007, 0.9921, 0.7043], ["N", 0.1168, 0.7242, 0.7776], ["O", 0.6805, 0.2019, 0.7233], ["O", 0.3052, 0.6593, 0.8583], ["Zr", 0.1959, 0.662, 0.8178], ["O", 0.2171, 0.6579, 0.7227], ["O", 0.1906, 0.3405, 0.9619], ["O", 0.912, 0.8325, 0.7734], ["N", 0.3862, 0.8524, 0.8076], ["Nb", 0.9981, 0.8346, 0.8781], ["O", 0.1669, 0.5077, 0.9105], ["O", 0.1312, 0.3132, 0.848], ["Nb", 0.1674, 0.1559, 0.9292], ["O", 0.9959, 0.5221, 0.9616], ["O", 0.1085, 0.1451, 0.8019], ["Zr", 0.1596, 0.6789, 0.9314], ["O", 0.8219, 0.6713, 0.6627], ["O", 0.6065, 0.1842, 0.7985], ["O", 0.3793, 0.3604, 0.782], ["O", 0.6602, 0.3289, 0.8561], ["N", 0.3026, 0.0485, 0.783], ["O", 0.0057, 0.3573, 0.716], ["O", 0.6959, 0.8498, 0.962], ["Zr", 0.7358, 0.868, 0.7571], ["Nb", 0.1122, 0.8988, 0.7659], ["O", 0.8209, 0.0277, 0.7199], ["O", 0.6783, 0.3383, 0.9638], ["Zr", 0.5125, 0.3561, 0.8825], ["O", 0.3082, 0.6456, 0.9622], ["Nb", 0.3522, 0.5128, 0.934], ["O", 0.9962, 0.6715, 0.907], ["O", 0.1409, 0.187, 0.7185], ["O", 0.8402, 0.7099, 0.855], ["N", 0.503, 0.9995, 0.8573], ["Zr", 0.2885, 0.2998, 0.8219], ["Zr", 0.0308, 0.3858, 0.8767], ["N", 0.8913, 0.5499, 0.7273], ["Zr", 0.3071, 0.0, 0.6932], ["Zr", 0.83, 0.0299, 0.9312], ["O", 0.1429, 0.8314, 0.6651], ["Zr", 0.9541, 0.1048, 0.831], ["N", 0.4952, 0.528, 0.9611], ["O", 0.3956, 0.2077, 0.7165], ["N", 0.4889, 0.4723, 0.6658], ["O", 0.341, 0.838, 0.9092], ["Zr", 0.4087, 0.5341, 0.7613], ["O", 0.9232, 0.3785, 0.7839], ["O", 0.8546, 0.8553, 0.9102], ["Nb", 0.4683, 0.7952, 0.8777], ["O", 0.4952, 0.4823, 0.8436], ["Zr", 0.5732, 0.6677, 0.6941], ["O", 0.009, 0.0321, 0.9615], ["O", 0.7675, 0.5407, 0.8029], ["N", 0.6181, 0.6624, 0.7805], ["N", 0.1655, 0.3287, 0.6674], ["O", 0.6868, 0.3478, 0.664], ["O", 0.1516, 0.8418, 0.8482], ["O", 0.8497, 0.3306, 0.9026], ["Nb", 0.6571, 0.1599, 0.8797], ["N", 0.7539, 0.7112, 0.723], ["O", 0.6558, 0.842, 0.6654], ["O", 0.6051, 0.9586, 0.7692], ["O", 0.6053, 0.4045, 0.7501], ["N", 0.3396, 0.6563, 0.6642], ["Zr", 0.9458, 0.7326, 0.7], ["N", 0.6753, 0.5147, 0.9066], ["Zr", 0.6195, 0.9932, 0.8153], ["Zr", 0.7957, 0.3617, 0.8186], ["O", 0.7943, 0.9618, 0.8031], ["O", 0.0014, 0.9947, 0.86], ["O", 0.8322, 0.1825, 0.667], ["O", 0.1892, 0.8401, 0.9622], ["O", 0.0031, 0.5007, 0.8436], ["Zr", 0.6844, 0.6816, 0.9304], ["N", 0.5288, 0.777, 0.7282], ["N", 0.8103, 0.1865, 0.8436], ["O", 0.3183, 0.1547, 0.9618], ["O", 0.829, 0.1613, 0.9631], ["N", 0.3527, 0.4865, 0.7152], ["Zr", 0.3793, 0.8126, 0.759], ["O", 0.99, 0.0183, 0.6656], ["N", 0.257, 0.5711, 0.7813], ["O", 0.3277, 0.3379, 0.9095], ["Nb", 0.9904, 0.1554, 0.6957], ["Zr", 0.4923, 0.1719, 0.7557], ["Zr", 0.3753, 0.0269, 0.9313], ["O", 0.0161, 0.1785, 0.909], ["Nb", 0.7534, 0.5824, 0.7584], ["O", 0.6725, 0.0037, 0.9021], ["Zr", 0.3335, 0.004, 0.829], ["Nb", 0.2051, 0.5288, 0.6904], ["O", 0.0136, 0.5058, 0.6657], ["Zr", 0.665, 0.6543, 0.8267], ["Nb", 0.3398, 0.326, 0.6915]]}, "structure_after_r2scan": {"lattice_angstrom": [[9.228, 5.328, 0.0], [-9.228, 5.328, 0.0], [0.0, 0.0, 43.739]], "sites_fractional": [["Si", 0.0022, 0.5014, 0.6274], ["Si", 0.1613, 0.8308, 0.6269], ["Si", 0.9971, 0.0019, 0.6271], ["Si", 0.1677, 0.3323, 0.627], ["Si", 0.3355, 0.6664, 0.6252], ["Si", 0.3292, 0.1619, 0.6243], ["Si", 0.4983, 0.4932, 0.6261], ["Si", 0.6626, 0.8339, 0.6271], ["Si", 0.4958, 0.9981, 0.6284], ["Si", 0.6682, 0.3337, 0.6269], ["Si", 0.8296, 0.6671, 0.626], ["Si", 0.8304, 0.1676, 0.6281], ["C", 0.1662, 0.6668, 0.6126], ["C", 0.3296, 0.9957, 0.6121], ["C", 0.1638, 0.1656, 0.6117], ["C", 0.3332, 0.4973, 0.6118], ["C", 0.4996, 0.8348, 0.6121], ["C", 0.4998, 0.3288, 0.6118], ["C", 0.6629, 0.6661, 0.6126], ["C", 0.8303, 0.0007, 0.6133], ["C", 0.6649, 0.1654, 0.6132], ["C", 0.8349, 0.5017, 0.6127], ["C", 0.9971, 0.8346, 0.6127], ["C", 0.9992, 0.3328, 0.6135], ["Si", 0.1663, 0.6667, 0.5692], ["Si", 0.3328, 0.9987, 0.5691], ["Si", 0.1657, 0.1665, 0.5688], ["Si", 0.3332, 0.499, 0.5689], ["Si", 0.5002, 0.834, 0.5691], ["Si", 0.5003, 0.3324, 0.5688], ["Si", 0.6655, 0.6666, 0.5692], ["Si", 0.8325, 0.0002, 0.5695], ["Si", 0.6662, 0.166, 0.5696], ["Si", 0.834, 0.5002, 0.5693], ["Si", 0.9997, 0.834, 0.5692], ["Si", 0.9997, 0.3331, 0.5696], ["C", 0.1667, 0.5, 0.5547], ["C", 0.3333, 0.8333, 0.5547], ["C", 0.1667, 1.0, 0.5547], ["C", 0.3333, 0.3333, 0.5547], ["C", 0.5, 0.6667, 0.5547], ["C", 0.5, 0.1667, 0.5547], ["C", 0.6667, 0.5, 0.5547], ["C", 0.8333, 0.8333, 0.5547], ["C", 0.6667, 1.0, 0.5547], ["C", 0.8333, 0.3333, 0.5547], ["C", 0.0, 0.6667, 0.5547], ["C", 0.0, 0.1667, 0.5547], ["Si", 0.1667, 0.5, 0.5114], ["Si", 0.3333, 0.8333, 0.5114], ["Si", 0.1667, 1.0, 0.5114], ["Si", 0.3333, 0.3333, 0.5114], ["Si", 0.5, 0.6667, 0.5114], ["Si", 0.5, 0.1667, 0.5114], ["Si", 0.6667, 0.5, 0.5114], ["Si", 0.8333, 0.8333, 0.5114], ["Si", 0.6667, 1.0, 0.5114], ["Si", 0.8333, 0.3333, 0.5114], ["Si", 0.0, 0.6667, 0.5114], ["Si", 0.0, 0.1667, 0.5114], ["C", 0.1667, 0.6667, 0.497], ["C", 0.3333, 0.0, 0.497], ["C", 0.1667, 0.1667, 0.497], ["C", 0.3333, 0.5, 0.497], ["C", 0.5, 0.8333, 0.497], ["C", 0.5, 0.3333, 0.497], ["C", 0.6667, 0.6667, 0.497], ["C", 0.8333, 0.0, 0.497], ["C", 0.6667, 0.1667, 0.497], ["C", 0.8333, 0.5, 0.497], ["C", 0.0, 0.8333, 0.497], ["C", 0.0, 0.3333, 0.497], ["Si", 0.1667, 0.6667, 0.4538], ["Si", 0.3333, 0.0, 0.4538], ["Si", 0.1667, 0.1667, 0.4538], ["Si", 0.3333, 0.5, 0.4538], ["Si", 0.5, 0.8333, 0.4538], ["Si", 0.5, 0.3333, 0.4538], ["Si", 0.6667, 0.6667, 0.4538], ["Si", 0.8333, 0.0, 0.4538], ["Si", 0.6667, 0.1667, 0.4538], ["Si", 0.8333, 0.5, 0.4538], ["Si", 0.0, 0.8333, 0.4538], ["Si", 0.0, 0.3333, 0.4538], ["C", 1.0, 0.5, 0.4396], ["C", 0.1667, 0.8333, 0.4396], ["C", 0.0, 0.0, 0.4396], ["C", 0.1667, 0.3333, 0.4396], ["C", 0.3333, 0.6667, 0.4396], ["C", 0.3333, 0.1667, 0.4396], ["C", 0.5, 0.5, 0.4396], ["C", 0.6667, 0.8333, 0.4396], ["C", 0.5, 1.0, 0.4396], ["C", 0.6667, 0.3333, 0.4396], ["C", 0.8333, 0.6667, 0.4396], ["C", 0.8333, 0.1667, 0.4396], ["Si", 1.0, 0.5, 0.3963], ["Si", 0.1667, 0.8333, 0.3963], ["Si", 0.0, 0.0, 0.3963], ["Si", 0.1667, 0.3333, 0.3963], ["Si", 0.3333, 0.6667, 0.3963], ["Si", 0.3333, 0.1667, 0.3963], ["Si", 0.5, 0.5, 0.3963], ["Si", 0.6667, 0.8333, 0.3963], ["Si", 0.5, 1.0, 0.3963], ["Si", 0.6667, 0.3333, 0.3963], ["Si", 0.8333, 0.6667, 0.3963], ["Si", 0.8333, 0.1667, 0.3963], ["C", 0.1667, 0.6667, 0.3819], ["C", 0.3333, 0.0, 0.3819], ["C", 0.1667, 0.1667, 0.3819], ["C", 0.3333, 0.5, 0.3819], ["C", 0.5, 0.8333, 0.3819], ["C", 0.5, 0.3333, 0.3819], ["C", 0.6667, 0.6667, 0.3819], ["C", 0.8333, 0.0, 0.3819], ["C", 0.6667, 0.1667, 0.3819], ["C", 0.8333, 0.5, 0.3819], ["C", 0.0, 0.8333, 0.3819], ["C", 0.0, 0.3333, 0.3819], ["H", 0.1667, 0.6667, 0.3574], ["H", 0.3333, 0.0, 0.3574], ["H", 0.1667, 0.1667, 0.3574], ["H", 0.3333, 0.5, 0.3574], ["H", 0.5, 0.8333, 0.3574], ["H", 0.5, 0.3333, 0.3574], ["H", 0.6667, 0.6667, 0.3574], ["H", 0.8333, 0.0, 0.3574], ["H", 0.6667, 0.1667, 0.3574], ["H", 0.8333, 0.5, 0.3574], ["H", 0.0, 0.8333, 0.3574], ["H", 0.0, 0.3333, 0.3574], ["Si", 0.9995, 0.5018, 0.9997], ["Si", 0.1715, 0.8349, 0.9997], ["Si", 0.0021, 0.0047, 0.9993], ["Si", 0.1709, 0.3343, 0.9993], ["Si", 0.3316, 0.6635, 0.0], ["Si", 0.3327, 0.1656, 0.9999], ["Si", 0.5015, 0.5033, 0.0002], ["Si", 0.6722, 0.8357, 0.9996], ["Si", 0.5022, 0.0015, 0.0005], ["Si", 0.668, 0.332, 0.0007], ["Si", 0.8318, 0.6622, 0.9994], ["Si", 0.8333, 0.1669, 0.0001], ["C", 0.1671, 0.667, 0.0142], ["C", 0.3347, 0.0011, 0.0147], ["C", 0.1682, 0.1675, 0.0143], ["C", 0.334, 0.5002, 0.0149], ["C", 0.5014, 0.832, 0.013], ["C", 0.5001, 0.3336, 0.0133], ["C", 0.6694, 0.6683, 0.0143], ["C", 0.8357, 0.0016, 0.0146], ["C", 0.668, 0.1665, 0.015], ["C", 0.8341, 0.4995, 0.0149], ["C", 0.0011, 0.834, 0.0119], ["C", 0.0025, 0.3352, 0.0129], ["Si", 0.1666, 0.6665, 0.0574], ["Si", 0.3333, 0.0002, 0.0576], ["Si", 0.1668, 0.1668, 0.0574], ["Si", 0.3332, 0.4999, 0.0576], ["Si", 0.5002, 0.8327, 0.057], ["Si", 0.4996, 0.3332, 0.0572], ["Si", 0.6672, 0.667, 0.0574], ["Si", 0.8338, 0.0001, 0.0575], ["Si", 0.6669, 0.1666, 0.0577], ["Si", 0.8335, 0.4999, 0.0576], ["Si", 1.0, 0.8334, 0.0567], ["Si", 0.0005, 0.3338, 0.0569], ["C", 0.1667, 0.5, 0.0718], ["C", 0.3333, 0.8333, 0.0718], ["C", 0.1667, 1.0, 0.0718], ["C", 0.3333, 0.3333, 0.0718], ["C", 0.5, 0.6667, 0.0718], ["C", 0.5, 0.1667, 0.0718], ["C", 0.6667, 0.5, 0.0718], ["C", 0.8333, 0.8333, 0.0718], ["C", 0.6667, 1.0, 0.0718], ["C", 0.8333, 0.3333, 0.0718], ["C", 0.0, 0.6667, 0.0718], ["C", 0.0, 0.1667, 0.0718], ["Si", 0.1667, 0.5, 0.1151], ["Si", 0.3333, 0.8333, 0.1151], ["Si", 0.1667, 1.0, 0.1151], ["Si", 0.3333, 0.3333, 0.1151], ["Si", 0.5, 0.6667, 0.1151], ["Si", 0.5, 0.1667, 0.1151], ["Si", 0.6667, 0.5, 0.1151], ["Si", 0.8333, 0.8333, 0.1151], ["Si", 0.6667, 1.0, 0.1151], ["Si", 0.8333, 0.3333, 0.1151], ["Si", 0.0, 0.6667, 0.1151], ["Si", 0.0, 0.1667, 0.1151], ["C", 0.1667, 0.6667, 0.1296], ["C", 0.3333, 0.0, 0.1296], ["C", 0.1667, 0.1667, 0.1296], ["C", 0.3333, 0.5, 0.1296], ["C", 0.5, 0.8333, 0.1296], ["C", 0.5, 0.3333, 0.1296], ["C", 0.6667, 0.6667, 0.1296], ["C", 0.8333, 0.0, 0.1296], ["C", 0.6667, 0.1667, 0.1296], ["C", 0.8333, 0.5, 0.1296], ["C", 0.0, 0.8333, 0.1296], ["C", 0.0, 0.3333, 0.1296], ["Si", 0.1667, 0.6667, 0.1727], ["Si", 0.3333, 0.0, 0.1727], ["Si", 0.1667, 0.1667, 0.1727], ["Si", 0.3333, 0.5, 0.1727], ["Si", 0.5, 0.8333, 0.1727], ["Si", 0.5, 0.3333, 0.1727], ["Si", 0.6667, 0.6667, 0.1727], ["Si", 0.8333, 0.0, 0.1727], ["Si", 0.6667, 0.1667, 0.1727], ["Si", 0.8333, 0.5, 0.1727], ["Si", 0.0, 0.8333, 0.1727], ["Si", 0.0, 0.3333, 0.1727], ["C", 1.0, 0.5, 0.187], ["C", 0.1667, 0.8333, 0.187], ["C", 0.0, 0.0, 0.187], ["C", 0.1667, 0.3333, 0.187], ["C", 0.3333, 0.6667, 0.187], ["C", 0.3333, 0.1667, 0.187], ["C", 0.5, 0.5, 0.187], ["C", 0.6667, 0.8333, 0.187], ["C", 0.5, 1.0, 0.187], ["C", 0.6667, 0.3333, 0.187], ["C", 0.8333, 0.6667, 0.187], ["C", 0.8333, 0.1667, 0.187], ["Si", 1.0, 0.5, 0.2303], ["Si", 0.1667, 0.8333, 0.2303], ["Si", 0.0, 0.0, 0.2303], ["Si", 0.1667, 0.3333, 0.2303], ["Si", 0.3333, 0.6667, 0.2303], ["Si", 0.3333, 0.1667, 0.2303], ["Si", 0.5, 0.5, 0.2303], ["Si", 0.6667, 0.8333, 0.2303], ["Si", 0.5, 1.0, 0.2303], ["Si", 0.6667, 0.3333, 0.2303], ["Si", 0.8333, 0.6667, 0.2303], ["Si", 0.8333, 0.1667, 0.2303], ["C", 0.1667, 0.6667, 0.2447], ["C", 0.3333, 0.0, 0.2447], ["C", 0.1667, 0.1667, 0.2447], ["C", 0.3333, 0.5, 0.2447], ["C", 0.5, 0.8333, 0.2447], ["C", 0.5, 0.3333, 0.2447], ["C", 0.6667, 0.6667, 0.2447], ["C", 0.8333, 0.0, 0.2447], ["C", 0.6667, 0.1667, 0.2447], ["C", 0.8333, 0.5, 0.2447], ["C", 0.0, 0.8333, 0.2447], ["C", 0.0, 0.3333, 0.2447], ["H", 0.1667, 0.6667, 0.2691], ["H", 0.3333, 0.0, 0.2691], ["H", 0.1667, 0.1667, 0.2691], ["H", 0.3333, 0.5, 0.2691], ["H", 0.5, 0.8333, 0.2691], ["H", 0.5, 0.3333, 0.2691], ["H", 0.6667, 0.6667, 0.2691], ["H", 0.8333, 0.0, 0.2691], ["H", 0.6667, 0.1667, 0.2691], ["H", 0.8333, 0.5, 0.2691], ["H", 0.0, 0.8333, 0.2691], ["H", 0.0, 0.3333, 0.2691], ["N", 0.1768, 0.0058, 0.9096], ["Zr", 0.8213, 0.3502, 0.6963], ["N", 0.4951, 0.6653, 0.9083], ["Zr", 0.8047, 0.4518, 0.9311], ["O", 0.3143, 0.1511, 0.6617], ["N", 0.5288, 0.1842, 0.9056], ["O", 0.3581, 0.183, 0.8469], ["Zr", 0.0549, 0.5048, 0.7542], ["N", 0.4848, 0.9932, 0.6675], ["O", 0.8148, 0.6392, 0.9619], ["N", 0.4295, 0.9687, 0.7284], ["O", 0.605, 0.7969, 0.846], ["N", 0.1218, 0.8874, 0.7234], ["O", 0.4992, 0.0072, 0.9637], ["Zr", 0.6071, 0.9823, 0.703], ["N", 0.1205, 0.7077, 0.7781], ["O", 0.6843, 0.1914, 0.723], ["O", 0.309, 0.652, 0.8592], ["Zr", 0.2041, 0.643, 0.818], ["O", 0.2238, 0.6439, 0.7243], ["O", 0.1914, 0.3366, 0.9619], ["O", 0.9155, 0.8174, 0.774], ["N", 0.3877, 0.8372, 0.8077], ["Nb", 0.0006, 0.8291, 0.879], ["O", 0.1673, 0.5004, 0.9108], ["O", 0.1332, 0.3047, 0.8476], ["Nb", 0.1682, 0.1522, 0.9295], ["O", 0.9958, 0.5174, 0.9617], ["O", 0.1177, 0.1326, 0.8024], ["Zr", 0.16, 0.6723, 0.9316], ["O", 0.8216, 0.6713, 0.6632], ["O", 0.6164, 0.1771, 0.7974], ["O", 0.3842, 0.3445, 0.7812], ["O", 0.6635, 0.3212, 0.8559], ["N", 0.3092, 0.0279, 0.7821], ["O", 0.0082, 0.346, 0.7152], ["O", 0.6963, 0.8449, 0.962], ["Zr", 0.742, 0.859, 0.7574], ["Nb", 0.1162, 0.8818, 0.7664], ["O", 0.8275, 0.0204, 0.7198], ["O", 0.6762, 0.3322, 0.9638], ["Zr", 0.5136, 0.3468, 0.8821], ["O", 0.3095, 0.6413, 0.9622], ["Nb", 0.3545, 0.5081, 0.9343], ["O", 0.9969, 0.6656, 0.9072], ["O", 0.1456, 0.1742, 0.7177], ["O", 0.8436, 0.704, 0.8552], ["N", 0.5053, 0.9913, 0.8565], ["Zr", 0.2936, 0.2959, 0.8218], ["Zr", 0.0319, 0.3714, 0.878], ["N", 0.8971, 0.5386, 0.7276], ["Zr", 0.3142, 0.9953, 0.6929], ["Zr", 0.8288, 0.0235, 0.9319], ["O", 0.1473, 0.8284, 0.6647], ["Zr", 0.9599, 0.0969, 0.8304], ["N", 0.4967, 0.5231, 0.9611], ["O", 0.4048, 0.2023, 0.7159], ["N", 0.4926, 0.4679, 0.6652], ["O", 0.3416, 0.8322, 0.9093], ["Zr", 0.4165, 0.5209, 0.7615], ["O", 0.9304, 0.3656, 0.7846], ["O", 0.8541, 0.85, 0.9106], ["Nb", 0.4724, 0.7907, 0.8784], ["O", 0.4985, 0.4758, 0.8436], ["Zr", 0.5879, 0.6616, 0.694], ["O", 0.0084, 0.0287, 0.9614], ["O", 0.7743, 0.532, 0.8029], ["N", 0.6241, 0.6526, 0.7805], ["N", 0.1718, 0.3264, 0.6673], ["O", 0.6883, 0.3433, 0.6641], ["O", 0.1521, 0.8402, 0.8498], ["O", 0.8486, 0.321, 0.9027], ["Nb", 0.6584, 0.1508, 0.8795], ["N", 0.7654, 0.7041, 0.7233], ["O", 0.6544, 0.8356, 0.6654], ["O", 0.6069, 0.9447, 0.7694], ["O", 0.614, 0.3976, 0.7501], ["N", 0.3342, 0.6514, 0.664], ["Zr", 0.9541, 0.7206, 0.6996], ["N", 0.6752, 0.5056, 0.9068], ["Zr", 0.6234, 0.9831, 0.8153], ["Zr", 0.8014, 0.3543, 0.8194], ["O", 0.7988, 0.9518, 0.8032], ["O", 0.0004, 0.9872, 0.8603], ["O", 0.8319, 0.1748, 0.667], ["O", 0.1911, 0.835, 0.9621], ["O", 0.0059, 0.4864, 0.8442], ["Zr", 0.6862, 0.6743, 0.9305], ["N", 0.5382, 0.7675, 0.7278], ["N", 0.8105, 0.1741, 0.8438], ["O", 0.3181, 0.1505, 0.9617], ["O", 0.8285, 0.1575, 0.963], ["N", 0.3599, 0.4793, 0.715], ["Zr", 0.3839, 0.805, 0.7587], ["O", 0.9921, 0.0169, 0.6649], ["N", 0.2626, 0.5517, 0.7822], ["O", 0.3297, 0.333, 0.9097], ["Nb", 0.9952, 0.1503, 0.6959], ["Zr", 0.501, 0.1648, 0.7554], ["Zr", 0.3751, 0.0199, 0.9319], ["O", 0.0156, 0.1728, 0.909], ["Nb", 0.7635, 0.5751, 0.759], ["O", 0.6699, 0.9946, 0.9023], ["Zr", 0.3337, 0.991, 0.8294], ["Nb", 0.2099, 0.521, 0.6905], ["O", 0.0132, 0.5018, 0.6659], ["Zr", 0.6699, 0.649, 0.8272], ["Nb", 0.3463, 0.3215, 0.6912]]}, "definitions": "The barrier for holes is the channel's valence edge less the insulator's, and that for electrons is the insulator's conduction edge less the channel's. By our own rule, the glass's valence edge passes over one filled level for every 20 anions, which in oxides usually puts it 0.2 to 0.7 eV under the highest, and with nitrogen can put it further. Its conduction edge passes over up to as many empty levels that are spread over fewer than ten atoms.", "run_times": ["r²SCAN and HSE06 on the channel's crystal (8 atoms): 8 s on 16 vCPUs (Intel Xeon).", "melt, quench and vibrations of the glass with PET-MAD, 6 runs (106 atoms): 2,060 to 2,138 s each on 4 vCPUs (AMD EPYC).", "r²SCAN relaxation of the glass in the DFT code, 6 runs (106 atoms): 208 to 1,317 s each on 16 vCPUs (AMD EPYC, Intel Xeon).", "levels of the glass in the DFT code, once with HSE06 and twice with dielectric-dependent PBE0, 6 runs (106 atoms): 224 to 548 s each on 16 vCPUs (AMD EPYC, Intel Xeon).", "melt and quench of the insulator on the channel with PET-MAD, 10 runs (276 atoms): 1,220 to 1,739 s each on 16 vCPUs (AMD EPYC).", "r²SCAN relaxation of the stack in the DFT code, 10 runs (372 atoms): 211 to 527 s each on 16 vCPUs (AMD EPYC, Intel Xeon)."]}